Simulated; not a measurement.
{"formula": "ScTiSb", "space_group": "I4/mmm", "property": "magnetic ordering temperature, exchange couplings and magnons", "method": {"name": "r²SCAN linear response, with a classical Monte Carlo", "program": "The DFT code and UppASD 6.0.2"}, "notes": ["The spins are turned slightly, with all the electrons free to relax, and the energy is mapped on E = −Σ J e·e over pairs of unit vectors, so a positive J favours parallel spins.", "The model leaves out anisotropy, which can hold a collinear order against a small gain.", "The Curie–Weiss temperature is much rougher than an ordering temperature, and can have the wrong sign where couplings compete.", "A coupling's neighbours are the number of such pairs that an atom of its first site has, on average.", "The values leave out spin–orbit coupling.", "The remaining notes are on the crystal's structure and ground state.", "r²SCAN can give a metal moments that are too large, or that the real one lacks, and can choose the wrong order."], "caution": "Some of these results are doubtful; see the notes after them.", "structure": {"cell": {"a": 4.086, "c": 15.28}, "sites": [["Sc", "4e", 0, 0, 0.1715], ["Ti", "4c", 0, 0.5, 0], ["Sb", "4e", 0, 0, 0.365]], "relaxed_in": "r²SCAN", "starting_structure": "a calculated one from the Open Quantum Materials Database"}, "values": {"neel_temperature_K": null, "mean_field_temperature_K": null, "curie_weiss_temperature_K": -118, "model_keeps_the_order": false, "magnon_bandwidth_meV": null, "mean_spins_with_what_they_induce_μB": {"Ti": 1.54}, "chief_couplings": [{"pair": "Ti–Ti", "distance_Å": 2.89, "neighbours": 2, "spins": "parallel", "J_meV": 29.1}, {"pair": "Ti–Ti", "distance_Å": 2.89, "neighbours": 2, "spins": "opposed", "J_meV": -10.9}, {"pair": "Ti–Ti", "distance_Å": 4.09, "neighbours": 4, "spins": "opposed", "J_meV": -12.4}, {"pair": "Ti–Ti", "distance_Å": 5.78, "neighbours": 2, "spins": "parallel", "J_meV": -13.5}, {"pair": "Ti–Ti", "distance_Å": 5.78, "neighbours": 2, "spins": "parallel", "J_meV": -4.5}, {"pair": "Ti–Ti", "distance_Å": 6.46, "neighbours": 4, "spins": "opposed", "J_meV": 2.6}, {"pair": "Ti–Ti", "distance_Å": 6.46, "neighbours": 4, "spins": "parallel", "J_meV": 1.4}, {"pair": "Ti–Ti", "distance_Å": 8.17, "neighbours": 2, "spins": "parallel", "J_meV": -4.4}, {"pair": "Ti–Ti", "distance_Å": 8.17, "neighbours": 10, "spins": "40% opposed", "J_meV": -0.2}, {"pair": "Ti–Ti", "distance_Å": 8.67, "neighbours": 2, "spins": "opposed", "J_meV": 3.6}, {"pair": "Ti–Ti", "distance_Å": 8.67, "neighbours": 8, "spins": "parallel", "J_meV": 1.2}, {"pair": "Ti–Ti", "distance_Å": 8.67, "neighbours": 2, "spins": "parallel", "J_meV": 0.0}, {"pair": "Ti–Ti", "distance_Å": 9.14, "neighbours": 2, "spins": "opposed", "J_meV": 4.2}, {"pair": "Ti–Ti", "distance_Å": 9.14, "neighbours": 6, "spins": "opposed", "J_meV": 0.2}]}, "ground_state": {"method": "r²SCAN", "program": "dft", "energy_above_hull_meV_per_atom": 10, "magnetic_order": "antiferromagnetic"}, "notes_on_the_results": {"notes": ["In this calculation it is a metal.", "All of one atom's couplings add up to: Ti +78.8 meV. In such a sum each counts as positive where it favours this order. The model fades them out between 12 and 24 Å, and each sum is of the faded ones, though the chief couplings are given whole. Pairs that the crystal's symmetry relates have different couplings in this order, which no Heisenberg model on a rigid lattice would give. One cause may be that the order strains the cell, so that the pairs' lengths differ from those listed by up to 0.03 Å. The couplings are therefore averaged, and then add up to: Ti +1.47 meV. In the model, parallel spins lie 16 meV per spin above this order, with the structure held.", "Cooled in UppASD, the model ends in a spiral or canted state, 22 meV per spin below this order. That gain is 96.8% of the cooled state's energy. In that state the Ti–Ti pairs at 4.09 Å that are opposed in this order have a mean cosine of −0.45, and the Ti–Ti pairs at 5.78 Å that are parallel in this order have a mean cosine of −0.05. That is for the averaged couplings. With those that were calculated, a small turn lowers this order's energy markedly, so a canted state or another order may lie lower.", "In a classical Monte Carlo (UppASD) the cooled state orders at 93 K, against 176 K in mean field. Since that state isn't the collinear order that was calculated, neither of its temperatures is given as a value. Couplings from small turns may not hold so far from the calculated order, so they suggest only that turning some spins would lower it.", "The response is on a k-mesh of 540 points, with a smearing of 0.1 eV.", "A metal's distant couplings converge slowly. In our test on 142 metals of up to 16 atoms, by the force theorem, a k-mesh 1.5 times as fine, with the couplings faded out by 36 Å, changed the mean-field temperature by a median 1%. It changed those stiffnesses and magnon speeds that we would give as values by a median 3%, and one in ten by over 14%, and it reversed the order's stability against small turns in 9 of the metals.", "The remaining notes are on the crystal's structure and ground state.", "The crystal lies 10 meV per atom above another structure of this formula, one from Alexandria in space group P4/nmm.", "In its magnetic order, a distortion strains the crystal by up to 0.3%, which is averaged out in the structure that is given."]}, "run_times": {"this_property": ["r²SCAN single point (12 atoms, 75 k-points, spin-polarised, light settings): 16 s on 4 vCPUs (AMD EPYC).", "r²SCAN single point with exchange couplings (12 atoms, 540 k-points, spin-polarised): 7.8 min on 16 vCPUs (Intel Xeon).", "UppASD, classical Heisenberg Monte Carlo temperature scan with the model's ground state (4 spins and 1,828 couplings per cell, supercells of some thousands of spins): 7.2 min on 2 vCPUs (AMD EPYC).", "Together these used 2.3 vCPU-hours."]}}